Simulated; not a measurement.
{"formula": "TlMgGaO4", "space_group": "R3m", "property": "effective masses", "method": {"name": "r²SCAN without spin–orbit coupling or phonons, as the bare bands' conductivity masses, averaged over each edge's carriers at 300 K", "program": "The DFT code and BoltzTraP2 26.3.1", "known_error": "We have no test on bands as narrow as its holes', whose masses depend strongly on the functional, and whose real carriers often hop as small polarons, while in our tests the electrons' masses of 12 semiconductors were 8% off HSE06's."}, "notes": ["A carrier's mass is the harmonic mean over directions.", "The distance to the next band is the least at one k-point, among the states within 0.1 eV of the edge.", "Spin–orbit coupling on its heavy atoms can change the masses markedly.", "Coordinates of k are in the reciprocal axes of the conventional cell.", "The remaining notes are on the crystal's structure and ground state.", "The gap in r²SCAN is typically 20 to 30% too narrow, by our tests."], "structure": {"cell": {"a": 3.405, "c": 25.509}, "sites": [["Tl", "3a", 0, 0, 0], ["Mg", "3a", 0, 0, 0.2117], ["Ga", "3a", 0, 0, 0.7874], ["O", "3a", 0, 0, 0.1241], ["O", "3a", 0, 0, 0.2901], ["O", "3a", 0, 0, 0.7126], ["O", "3a", 0, 0, 0.8633]], "relaxed_in": "r²SCAN", "starting_structure": "a calculated one, made by putting other elements into a structure from the Materials Project or the Crystallography Open Database and relaxing it with the learned potential PET-OMat"}, "values": {"electron_mass_mₑ": 0.26, "electron_density_of_states_mass_mₑ": 0.25, "effective_density_of_conduction_states_at_300_K_per_cm3": 3.1e+18, "conduction_bottom_at": "Γ", "distance_to_the_next_conduction_band_eV": 3.19, "hole_mass_mₑ": 3.4, "hole_masses_by_direction_mₑ": {"in the ab plane": 2.5, "along c": 12}, "hole_density_of_states_mass_mₑ": 11, "effective_density_of_valence_states_at_300_K_per_cm3": 8.6e+20, "valence_top_at": "zone-boundary point k = (0, 0.5, 1)", "distance_to_the_next_valence_band_eV": 0.0}, "ground_state": {"method": "r²SCAN", "program": "dft", "energy_above_hull_meV_per_atom": 43, "magnetic_order": "none"}, "run_times": {"this_property": ["r²SCAN single point with band energies, 5 runs (7 atoms, 121 k-points): from 9 s (bands at 250 k-points) to 32 s (bands at 285 k-points) on 4 vCPUs, summing to 1.7 min.", "BoltzTraP2, band interpolation and Boltzmann transport (7 atoms, 3 bands, 579 irreducible k-points): 9 s on 4 vCPUs (AMD EPYC).", "Together these used 7.3 vCPU-minutes."]}}